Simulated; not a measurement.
{"formula": "Y3Ni2AuIn3", "space_group": "P-62m", "property": "electric field gradients and quadrupole couplings", "method": {"name": "r²SCAN", "program": "our DFT code", "known_error": "These runs use's own PAW data, which differ from the ground state's."}, "notes": ["The gradients are for atoms at rest. Vzz is the tensor's principal value of largest size. A coupling is the size of eQVzz/h, for the isotope's tabulated quadrupole moment Q (Stone, IAEA, INDC(NDS)-0833, 2021).", "Spin–orbit coupling is left out, which can move the gradients at and beside Au and In. In our tests it moved some heavy elements' by next to nothing, and Bi's in Bi₂Se₃ by over half."], "caution": "Some of these results are doubtful; see the notes after them.", "values": {"sites": {"Y": {"Vzz_1e21_V_per_m2": 2.35, "asymmetry": 0.64}, "Ni": {"Vzz_1e21_V_per_m2": 7.46, "asymmetry": 0.0, "isotope": "61Ni", "quadrupole_coupling_size_MHz": 29.2, "highest_NQR_line_MHz": 14.6}, "Au": {"Vzz_1e21_V_per_m2": 13.3, "asymmetry": 0.0, "Vzz_axis": "along c", "isotope": "197Au", "quadrupole_coupling_size_MHz": 176, "highest_NQR_line_MHz": 88.1}, "In": {"Vzz_1e21_V_per_m2": -12.6, "asymmetry": 0.38, "isotope": "115In", "quadrupole_coupling_size_MHz": 235, "highest_NQR_line_MHz": 38.7}}}, "structure": {"cell": {"a": 7.585, "c": 3.811}, "sites": [["Y", "3f", 0.4066, 0, 0], ["Ni", "2d", "1/3", "2/3", 0.5], ["Au", "1a", 0, 0, 0], ["In", "3g", 0.7243, 0, 0.5]], "relaxed_in": "r²SCAN", "starting_structure": "a calculated one from the Open Quantum Materials Database"}, "ground_state": {"method": "r²SCAN", "program": "our DFT code", "energy_above_hull_meV_per_atom": 38, "magnetic_order": "none"}, "notes_on_the_results": {"notes": ["By Löwdin's projections in our DFT code, Au's d orbitals hold 9.57 electrons, and dxy + dx²−y² − (dxz + dyz)/2 − dz² is 0.00, with z along the axis of Vzz. These counts move charge from anions to cations, so they compare only between sites with like neighbours, and to about 0.03 electron. A positive imbalance makes Vzz more positive, but uneven p orbitals, which aren't counted, often outweigh it.", "The gradient at Au is less sure than the known error says. Those of linear gold(I) were 11 to 38% too small, and those of square-planar gold(III) up to 1.9 mm/s off, most of all where the measured one is near zero.", "The gradient at Ni is less sure than the known error says. In our repeats of gradients over 0.3 × 10²¹ V/m² that passed our other checks, our DFT code's and VASP's sizes differed by over a quarter at 17 of 48 sites of Ni, against 4% of the sites of most other elements.", "At Y, Ni and In, a coarser mesh of k-points may change the gradient by up to a quarter, or by 0.04 × 10²¹ V/m² where it is small."]}, "run_times": {"this_property": ["Our DFT code, r²SCAN single point with electric field gradients (9 atoms, 2,541 k-points): 2.4 min on 4 vCPUs (Intel Xeon).", "Our DFT code, r²SCAN single point with electric field gradients on a coarser k-mesh as a check (9 atoms, 1,377 k-points): 48 s on 4 vCPUs (Intel Xeon).", "Our DFT code, r²SCAN single point (9 atoms, 637 k-points): 35 s on 4 vCPUs (AMD EPYC).", "Together these used 15 vCPU-minutes."]}}